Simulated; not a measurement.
{"series": "Exchange of hydroxide, oxide or water for C₉H₇NO, to give M(IV) with 1 × 8-hydroxyquinolinate, at a net charge of −2", "what_changes": "the element M", "about": "These values are gathered from the members' own records, and the series may have further members that aren't given here. A pair of members is compared in the methods that have both. The methods disagree on it if two put it in opposite orders, each by more than any stated margin, and it's otherwise too close to tell if one is within that margin. Signs are counted likewise. A percentage is null where the mean size is within the margin. Agreement between methods doesn't show that they're right.", "quantities": [{"quantity": "log₁₀ K of exchange, with 12 outer waters", "methods_and_checks": ["Single points in def2-TZVPD and SMD water, with any CCSD(T) in a local approximation (DLPNO) and near its basis limit, on B3LYP-D4's structures and vibrations of the lowest forms that a learned potential proposed, at 25 °C. Any CCSD(T) has ωB97M-V's outer waters. All methods share their arrangements, which scatter by about 6 kJ/mol a solute, so small differences between members may be chance. We found too few measured constants of this sort to check it. As a rough guide, this is the check of our binding constants. Against 553 binding constants that were measured, or follow from measured constants, ωB97M-V's values with 12 outer waters were 2.5 powers of ten off on average (50% of their mean size), with a mean error of +1.8."], "members": [{"member": "Si", "note": "[SiO₂(OH)₂]²⁻ + C₉H₇NO ⇌ [SiO₂(C₉H₆NO)(OH)]²⁻ + H₂O.", "ωB97M-V": 2.3, "PBE0-D3(BJ)": 1.2, "r²SCAN-D4": 1.1, "CCSD(T)": 2.4}, {"member": "Ti", "note": "[TiO(OH)₄]²⁻ + C₉H₇NO ⇌ [TiO(C₉H₆NO)(OH)₃]²⁻ + H₂O.", "ωB97M-V": 8.3, "PBE0-D3(BJ)": 7.6, "r²SCAN-D4": 7.9}, {"member": "Ge", "note": "[Ge(OH)₆]²⁻ + C₉H₇NO ⇌ [Ge(C₉H₆NO)(OH)₅]²⁻ + H₂O.", "ωB97M-V": 2.9, "PBE0-D3(BJ)": 3.1, "r²SCAN-D4": 2.8}, {"member": "Hf", "note": "[Hf(OH)₆]²⁻ + C₉H₇NO ⇌ [Hf(C₉H₆NO)(OH)₅]²⁻ + H₂O. Its record lists a doubt.", "ωB97M-V": 8.2, "PBE0-D3(BJ)": 6.6, "r²SCAN-D4": 8.2}], "agreement": {"margin": 0.5, "all methods": {"on_each_member's_sign": {"agree": 4, "disagree": 0}, "on_each_pair's_order": {"agree": 5, "disagree": 0, "too_close_to_tell": 1}}, "PBE0-D3(BJ) against ωB97M-V": {"on_each_member's_sign": {"agree": 4, "disagree": 0}, "on_each_pair's_order": {"agree": 5, "disagree": 0, "too_close_to_tell": 1}, "mean_difference": -0.8, "mean_absolute_difference_as_percent_of_the_mean_size": 16.6, "mean_absolute_difference_in_changes_between_members_as_percent_of_their_mean_size": 24.9}, "r²SCAN-D4 against ωB97M-V": {"on_each_member's_sign": {"agree": 4, "disagree": 0}, "on_each_pair's_order": {"agree": 5, "disagree": 0, "too_close_to_tell": 1}, "mean_difference": -0.425, "mean_absolute_difference_as_percent_of_the_mean_size": 7.8, "mean_absolute_difference_in_changes_between_members_as_percent_of_their_mean_size": 16.7}}}, {"quantity": "log₁₀ K of exchange, with no outer waters", "methods_and_checks": ["Single points in def2-TZVPD and SMD water, with any CCSD(T) in a local approximation (DLPNO) and near its basis limit, on B3LYP-D4's structures and vibrations of the lowest forms that a learned potential proposed, at 25 °C. Each species' form was chosen by ωB97M-V, allowing for outer waters, and so needn't be its lowest without them, or in another method. We found too few measured constants of this sort to check it. As a rough guide, this is the check of our binding constants. Against 553 binding constants that were measured, or follow from measured constants, ωB97M-V's values with no outer waters were 9.3 powers of ten off on average (185% of their mean size), with a mean error of +9.3."], "members": [{"member": "Si", "note": "[SiO₂(OH)₂]²⁻ + C₉H₇NO ⇌ [SiO₂(C₉H₆NO)(OH)]²⁻ + H₂O.", "ωB97M-V": -2.5, "PBE0-D3(BJ)": -2.6, "r²SCAN-D4": -2.1, "LC-ωPBE-D3(BJ)": -2.7, "CCSD(T)": -2.4}, {"member": "Ti", "note": "[TiO(OH)₄]²⁻ + C₉H₇NO ⇌ [TiO(C₉H₆NO)(OH)₃]²⁻ + H₂O.", "ωB97M-V": 4.4, "PBE0-D3(BJ)": 4.5, "r²SCAN-D4": 5.5, "LC-ωPBE-D3(BJ)": 4.5}, {"member": "Ge", "note": "[Ge(OH)₆]²⁻ + C₉H₇NO ⇌ [Ge(C₉H₆NO)(OH)₅]²⁻ + H₂O.", "ωB97M-V": -0.1, "PBE0-D3(BJ)": 0.0, "r²SCAN-D4": 0.4, "LC-ωPBE-D3(BJ)": -0.3}, {"member": "Hf", "note": "[Hf(OH)₆]²⁻ + C₉H₇NO ⇌ [Hf(C₉H₆NO)(OH)₅]²⁻ + H₂O. Its record lists a doubt.", "ωB97M-V": 1.7, "PBE0-D3(BJ)": 1.5, "r²SCAN-D4": 2.7, "LC-ωPBE-D3(BJ)": 1.2}], "agreement": {"margin": 0.5, "all methods": {"on_each_member's_sign": {"agree": 3, "disagree": 0, "too_close_to_tell": 1}, "on_each_pair's_order": {"agree": 6, "disagree": 0}}, "PBE0-D3(BJ) against ωB97M-V": {"on_each_member's_sign": {"agree": 3, "disagree": 0, "too_close_to_tell": 1}, "on_each_pair's_order": {"agree": 6, "disagree": 0}, "mean_difference": -0.025, "mean_absolute_difference_as_percent_of_the_mean_size": 5.7, "mean_absolute_difference_in_changes_between_members_as_percent_of_their_mean_size": 4.9}, "r²SCAN-D4 against ωB97M-V": {"on_each_member's_sign": {"agree": 3, "disagree": 0, "too_close_to_tell": 1}, "on_each_pair's_order": {"agree": 6, "disagree": 0}, "mean_difference": 0.75, "mean_absolute_difference_as_percent_of_the_mean_size": 34.5, "mean_absolute_difference_in_changes_between_members_as_percent_of_their_mean_size": 11.6}, "LC-ωPBE-D3(BJ) against ωB97M-V": {"on_each_member's_sign": {"agree": 3, "disagree": 0, "too_close_to_tell": 1}, "on_each_pair's_order": {"agree": 6, "disagree": 0}, "mean_difference": -0.2, "mean_absolute_difference_as_percent_of_the_mean_size": 11.5, "mean_absolute_difference_in_changes_between_members_as_percent_of_their_mean_size": 8.0}}}, {"quantity": "the product's shortest bond from the centre to that ligand, in Å", "methods_and_checks": ["B3LYP-D4 in C-PCM water, with no outer waters. Each species' form was chosen by ωB97M-V, allowing for outer waters, and so needn't be its lowest without them, or in another method."], "members": [{"member": "Si", "note": "In [SiO₂(C₉H₆NO)(OH)]²⁻.", "B3LYP-D4": 1.747}, {"member": "Ti", "note": "In [TiO(C₉H₆NO)(OH)₃]²⁻.", "B3LYP-D4": 2.276}, {"member": "Ge", "note": "In [Ge(C₉H₆NO)(OH)₅]²⁻.", "B3LYP-D4": 2.016}, {"member": "Hf", "note": "In [Hf(C₉H₆NO)(OH)₅]²⁻.", "B3LYP-D4": 2.248}]}]}